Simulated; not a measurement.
{"formula": "Na2AgNbSe4", "space_group": "I-42m", "property": "refractive index and optical absorption", "method": {"name": "r²SCAN by independent particles, moved to HSE06's gap, without excitons, local fields, phonons or spin–orbit coupling", "program": "dft", "known_error": "In our tests on 54 crystals with direct gaps over 1.2 eV, it missed the refractive index measured below the gap by 3% on average, while Abbe numbers were about a quarter too high, and absorption near the edge was often only half the measured."}, "notes": ["The onsets share the error of HSE06's gap. In our tests on nine compounds of Cu with an early transition metal, HSE06 was usually too wide, by 0.3 eV on average, and in two such oxides of Ag it was within 0.25.", "Coordinates of k are in the reciprocal axes of the conventional cell.", "The remaining notes are on the crystal's structure and ground state.", "r²SCAN puts Cu's and Ag's filled d levels too high, so such a compound's gap is typically 0.6 to 1.1 eV too narrow, and can close."], "values": {"refractive_index_at_long_wavelengths": 2.71, "electronic_permittivity": 7.33, "refractive_index_at_589_nm": 3.44, "refractive_index_at_589_nm_by_polarisation": {"across c": 3.52, "along c": 3.29}, "birefringence_at_long_wavelengths": 0.136, "birefringence_at_589_nm": 0.231, "abbe_number": null, "onset_of_direct_absorption_at_1_per_μm_eV": 1.91, "onset_above_band_gap_eV": 0.2, "onset_of_direct_absorption_at_10_per_μm_eV": 2.11, "direct_absorption_at_589_nm_per_μm": 9.5, "efficiency_of_an_ideal_solar_cell_0.5_μm_thick_by_direct_absorption_percent": 22.9}, "structure": {"cell": {"a": 7.683, "c": 6.618}, "sites": [["Na", "4c", 0, 0.5, 0], ["Ag", "2a", 0, 0, 0], ["Nb", "2b", 0, 0, 0.5], ["Se", "8i", 0.1807, 0.1807, 0.2847]], "relaxed_in": "r²SCAN", "starting_structure": "a calculated one from the Alexandria database"}, "ground_state": {"method": "r²SCAN", "program": "dft", "energy_above_hull_meV_per_atom": 38, "magnetic_order": "none"}, "notes_on_the_results": {"notes": ["Every transition is moved up by 0.51 eV, which makes the least direct gap 1.71 eV, as in HSE06. That is also its band gap.", "The transition across r²SCAN's least direct gap, at the zone-boundary point k = (1, 0, 0), is weak: its Kane energy 2|p|²/m is 0.05 eV, as a mean over polarisations (0.08 across c and 0.00 along c). That is summed over the 2 transitions within about 0.03 eV of the lowest. The first transition at that point whose mean Kane energy is 1 eV or more lies 0.20 eV higher.", "Some polarisation reaches 1 per μm at 1.90 eV, and at 2.18 eV all of them do, a spread of 0.28 eV. By axis, it is first reached at 1.90 eV across c and 2.18 eV along c.", "Up to 9 eV, the mean ε₂, smoothed by 0.1 eV, has peaks of 7.7 at 3.7 eV and 9.1 at 4.9 eV.", "Light of 589 nm lies above the direct gap, so the index there is the real part of a complex one, which we haven't tested and which can change fast with the wavelength. The mean index doesn't rise from 656 nm to 486, where it is 3.25 and 3.15, so it has no Abbe number.", "Sunlight (AM1.5G) offers 22.2 mA/cm² above the band gap of 1.71 eV, of which a film 500 nm thick on a mirror, with no reflection at its front, absorbs 17.7. With only the radiative loss of a perfect absorber with that gap, a film's efficiency would be 22.9%."]}, "run_times": {"this_property": ["HSE06 single point with band energies (8 atoms, 5×5×5 k-mesh, bands at 3 k-points): 66 s on 16 vCPUs (Intel Xeon).", "r²SCAN single point with independent-particle optics (8 atoms, 5×5×5 k-mesh, 99 bands, k·p interpolation between the k-points): 42 s on 4 vCPUs (Intel Xeon).", "r²SCAN single point with independent-particle optics (8 atoms, 5×5×5 k-mesh, 1 k-point for the optics, 18 empty bands): 24 s on 4 vCPUs (Intel Xeon).", "Together these used 22 vCPU-minutes."]}}